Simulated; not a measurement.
{"formula": "Mg30CoVO32", "space_group": "P4/mmm", "property": "magnetic ground state among collinear orders", "method": {"name": "r²SCAN+U (U = 2.3 eV on Co and 1 eV on V)", "program": "dft", "known_error": "On oxides and halides with a U in our tests, it told rightly whether a magnet has a net moment or is an antiferromagnet in 158 of 184, missed measured ordered moments by 0.3 μB on average, and gave an order to 10 of 11 that really have none. Its competing phases and elements may have used any of our builds. Put on one zero, their energies agreed within 0.13 meV per atom in nine of ten, but about one magnetic run in fifty ended in another state."}, "notes": ["The moments are spins alone, and a site's is that within a sphere whose radius is about 0.4 of its atom's shortest bond.", "A label such as O6 counts that element's sites, in the structure's order.", "In our tests on oxides, the gap in r²SCAN with a U missed measured ones by 0.5 eV on average, and was about as often too wide as too narrow."], "caution": "Some of these results are doubtful; see the notes after them.", "structure": {"cell": {"a": 8.424, "c": 8.42}, "sites": [["Mg", "1a", 0, 0, 0], ["Mg", "1b", 0, 0, 0.5], ["Mg", "2e", 0, 0.5, 0.5], ["Mg", "2f", 0, 0.5, 0], ["Mg", "4j", 0.2502, 0.2502, 0], ["Mg", "4k", 0.2496, 0.2496, 0.5], ["Mg", "8s", 0.25, 0, 0.2499], ["Mg", "8t", 0.2494, 0.5, 0.2493], ["Co", "1c", 0.5, 0.5, 0], ["V", "1d", 0.5, 0.5, 0.5], ["O", "2g", 0, 0, 0.25], ["O", "2h", 0.5, 0.5, 0.2479], ["O", "4i", 0, 0.5, 0.2499], ["O", "4l", 0.2496, 0, 0], ["O", "4m", 0.2495, 0, 0.5], ["O", "4n", 0.246, 0.5, 0], ["O", "4o", 0.2457, 0.5, 0.5], ["O", "8r", 0.2504, 0.2504, 0.25]], "relaxed_in": "r²SCAN+U (U = 2.3 eV on Co and 1 eV on V)", "starting_structure": "a calculated one from the Materials Project"}, "values": {"magnetic_order": "ferrimagnetic", "kind_of_order_is_decided_in_this_method": true, "net_moment_μB_per_formula_unit": 0.0, "site_moments_μB": {"Co": 2.58, "V": -2.19, "O6": 0.04}, "list_of_orders": [{"order": "the ground state's order (spins opposed in all of the Co–V pairs at 4.21 Å and none of the Co–Co pairs at 8.42 Å)", "energy_meV_per_magnetic_atom": -3.3}, {"order": "spins opposed in all of the Co–V pairs at 4.21 Å and half of the Co–Co pairs at 8.42 Å", "energy_meV_per_magnetic_atom": -3.3}, {"order": "spins opposed in all of the Co–V pairs at 4.21 Å and all of the Co–Co pairs at 8.42 Å", "energy_meV_per_magnetic_atom": -3.3}, {"order": "parallel spins", "energy_meV_per_magnetic_atom": 0}]}, "ground_state": {"method": "r²SCAN+U", "program": "dft", "energy_above_hull_meV_per_atom": 18}, "notes_on_the_results": {"notes": ["By their coarse meshes of k-points, the list's energies can be several meV off.", "The lowest calculated mixture of competing phases rests on the fitted energy of Co, with which that metal's compounds are usually off by 0.1 eV for each of its atoms, and seldom by over 0.3. Alloys and other metal-rich compounds of Co are left out in r²SCAN+U, and one of them might lower the mixture.", "Spins are opposed in all of the Co–V pairs at 4.21 Å. The pairs that O bridges at over 140° are Co–O–V at 4.21 Å (180°), all opposed.", "This is the lowest state found from ten collinear starts. The list's distances and energies, per Co or V atom, are from rougher runs with fewer k-points, on the structure relaxed from parallel spins. With the two compared states relaxed and with the full k-points, this state lies 4.0 meV per Co or V atom below parallel spins. The list leaves out further states, from −1.9 up.", "The electrons with a U may settle in several states, and this is the lowest that a search found in this cell. The orbitals with a U have less symmetry than the starting structure, and the atoms were free to follow. A run that starts from free atoms' orbitals, with high parallel spins, ends instead in another insulating state. That lies 2 meV per atom above the lowest state that a search of the orbitals finds, with both on a starting guess that a learned potential had relaxed and DFT hadn't."]}}